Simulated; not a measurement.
{"formula": "Ag2CdGeO4", "space_group": "I-4", "property": "band gap", "method": {"name": "HSE06, without phonons or spin–orbit coupling, but for the values that name the coupling", "program": "dft", "known_error": "In our tests on 80 compounds of Cu or Ag, HSE06 missed the measured gap by 0.35 eV on average, and was usually too narrow."}, "notes": ["The change that spin–orbit coupling makes to the gap is from HSE06 made self-consistent with it.", "Coordinates of k are in the reciprocal axes of the conventional cell.", "The remaining notes are on the crystal's structure and ground state.", "r²SCAN puts Cu's and Ag's filled d levels too high, so such a compound's gap is typically 0.8 to 1.5 eV too narrow, and can close."], "structure": {"cell": {"a": 5.94, "c": 6.317}, "sites": [["Ag", "2a", 0, 0, 0], ["Ag", "2c", 0, 0.5, 0.25], ["Cd", "2b", 0, 0, 0.5], ["Ge", "2d", 0, 0.5, 0.75], ["O", "8g", 0.1602, 0.3208, 0.5863]], "relaxed_in": "r²SCAN", "starting_structure": "a calculated one from the Alexandria database"}, "values": {"band_gap_eV": 0.84, "gap_type": "indirect", "valence_top_at": "zone-boundary point k = (0, 0, 1)", "conduction_bottom_at": "Γ", "least_direct_gap_eV": 1.58, "least_direct_gap_at": "Γ", "band_gap_with_spin_orbit_eV": 0.83, "least_direct_gap_with_spin_orbit_eV": 1.55}, "ground_state": {"method": "r²SCAN", "program": "dft", "energy_above_hull_meV_per_atom": 72, "band_gap_eV": 0.0, "magnetic_order": "none"}, "notes_on_the_results": {"notes": ["The structure was relaxed as a metal's, since r²SCAN leaves it no gap."]}, "run_times": {"this_property": ["HSE06 single point with band energies (8 atoms, 5×5×5 k-mesh, bands at 1 k-point): 26 s on 16 vCPUs (AMD EPYC).", "HSE06 single point (8 atoms, 5×5×5 k-mesh): 40 s on 16 vCPUs (AMD EPYC).", "r²SCAN+SOC single point with band energies (8 atoms, 256 k-points, with a search for the band edges over many further k-points): 13 s on 16 vCPUs (AMD EPYC).", "HSE06+SOC single point with band energies (8 atoms, 5×5×5 k-mesh, bands at 1 k-point): 2.7 min on 16 vCPUs (AMD EPYC).", "Together these used 64 vCPU-minutes."]}}